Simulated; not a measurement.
{"formula": "CrTi2Te6", "space_group": "P-3m1", "property": "electric field gradients and quadrupole couplings", "method": {"name": "r²SCAN+rVV10", "program": "dft", "known_error": "In our tests on 74 crystals, none a known magnet or with a U, 83 quadrupole couplings lay typically 10% from the measured ones, but small ones can be far off, and in four salts with nearly degenerate d orbitals Fe's Mössbauer splittings were mostly 1.6 to 3 times too large."}, "notes": ["The gradients are for atoms at rest. Vzz is the tensor's principal value of largest size. A coupling is the size of eQVzz/h, for the isotope's tabulated quadrupole moment Q (Stone, IAEA, INDC(NDS)-0833, 2021). A site's number counts its element's sites in the structure's order.", "Spin–orbit coupling is left out, which can move the gradients at and beside Te. In our tests it moved some heavy elements' by next to nothing, and Bi's in Bi₂Se₃ by over half.", "The gradients are those of the magnetic state, whose order, uneven filling of the orbitals or slight distortion can give a site a gradient or an asymmetry that the structure's symmetry forbids. Where it makes a site's atoms differ, the largest is given. An NQR line leaves out the hyperfine field of that order, which would split it.", "The remaining notes are on the crystal's structure and ground state.", "r²SCAN+rVV10 can give a metal moments that are too large, or that the real one lacks, and can choose the wrong order."], "caution": "Some of these results are doubtful; see the notes after them.", "values": {"sites": {"Cr": {"Vzz_1e21_V_per_m2": -0.58, "asymmetry": 0.0, "isotope": "53Cr", "quadrupole_coupling_size_MHz": 2.11, "highest_NQR_line_MHz": 1.05}, "Ti": {"Vzz_1e21_V_per_m2": -2.52, "asymmetry": 0.0, "Vzz_axis": "along c", "isotope": "49Ti", "quadrupole_coupling_size_MHz": 15.0, "highest_NQR_line_MHz": 3.22}, "Te1": {"Vzz_1e21_V_per_m2": -7.34, "asymmetry": 0.0}, "Te2": {"Vzz_1e21_V_per_m2": -6.48, "asymmetry": 0.0}, "Te3": {"Vzz_1e21_V_per_m2": -4.75, "asymmetry": 0.0}}}, "structure": {"cell": {"a": 3.804, "c": 19.255}, "sites": [["Cr", "1a", 0, 0, 0], ["Ti", "2c", 0, 0, 0.3299], ["Te", "2d", "1/3", "2/3", 0.0811], ["Te", "2d", "1/3", "2/3", 0.4172], ["Te", "2d", "1/3", "2/3", 0.7577]], "relaxed_in": "r²SCAN+rVV10", "starting_structure": "a calculated one, made by putting other elements into a structure from the Materials Project or the Crystallography Open Database and relaxing it with the learned potential PET-OMat"}, "ground_state": {"method": "r²SCAN+rVV10", "program": "dft", "energy_above_hull_meV_per_atom": 6, "magnetic_order": "ferromagnetic", "kind_of_order_is_decided_in_this_method": false}, "notes_on_the_results": {"notes": ["At Cr, Te1, Te2 and Te3, a coarser mesh of k-points may change the gradient by up to a quarter, or by 0.04 × 10²¹ V/m² where it is small.", "The remaining notes are on the crystal's structure and ground state.", "The crystal's relaxation moved far from the starting structure.", "The crystal's relaxation began in space group P3m1 with 9 atoms in the primitive cell, and ended within 0.03 Å of the higher symmetry of space group P-3m1.", "The magnetic order is undecided, since the lowest states are too close to rank with confidence."]}, "run_times": {"this_property": ["r²SCAN+rVV10 single point with electric field gradients, 2 runs (9 atoms, spin-polarised): 51 s (972 k-points) and 1.8 min (2,178 k-points) on 16 vCPUs (AMD EPYC)."]}}